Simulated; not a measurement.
{"formula": "Sr3Cu4Zn2", "space_group": "C2/m", "property": "electric field gradients and quadrupole couplings", "method": {"name": "r²SCAN", "program": "dft", "known_error": "In our tests on 74 crystals, 83 quadrupole couplings of various elements lay typically 10% from the measured ones, and within 25% four times in five, though small ones can be far off."}, "notes": ["The gradients are for atoms at rest. Vzz is the tensor's principal value of largest size. A coupling is the size of eQVzz/h, for the isotope's tabulated quadrupole moment Q (Stone, IAEA, INDC(NDS)-0833, 2021). A site's number counts its element's sites in the structure's order."], "caution": "Some of these results are doubtful; see the notes after them.", "structure": {"cell": {"a": 10.97, "b": 4.352, "c": 8.601, "beta": 103.75}, "sites": [["Sr", "2a", 0, 0, 0], ["Sr", "4i", 0.3794, 0, 0.6185], ["Cu", "4i", 0.0917, 0, 0.6469], ["Cu", "4i", 0.2521, 0, 0.9174], ["Zn", "4i", 0.3161, 0, 0.2154]], "relaxed_in": "r²SCAN", "starting_structure": "a calculated one from the Alexandria database"}, "values": {"sites": {"Sr1": {"Vzz_1e21_V_per_m2": -8.54, "asymmetry": 0.19, "isotope": "87Sr", "quadrupole_coupling_size_MHz": 63.0, "highest_NQR_line_MHz": 10.5}, "Sr2": {"Vzz_1e21_V_per_m2": 4.3, "asymmetry": 0.85, "isotope": "87Sr", "quadrupole_coupling_size_MHz": 31.7, "highest_NQR_line_MHz": 4.97}, "Cu1": {"Vzz_1e21_V_per_m2": 5.39, "asymmetry": 0.58, "Vzz_axis": "at 90° to its shortest bond (to Cu)", "isotope": "63Cu", "quadrupole_coupling_size_MHz": 28.7, "highest_NQR_line_MHz": 15.1}, "Cu2": {"Vzz_1e21_V_per_m2": 5.58, "asymmetry": 0.22, "Vzz_axis": "at 78° to its shortest bond (to Zn)", "isotope": "63Cu", "quadrupole_coupling_size_MHz": 29.7, "highest_NQR_line_MHz": 15.0}, "Zn": {"Vzz_1e21_V_per_m2": 6.43, "asymmetry": 0.39, "isotope": "67Zn", "quadrupole_coupling_size_MHz": 19.0, "highest_NQR_line_MHz": 5.53}}}, "ground_state": {"method": "r²SCAN", "program": "dft", "energy_above_hull_meV_per_atom": 25, "magnetic_order": "none"}, "notes_on_the_results": {"notes": ["By Löwdin's projections, Cu1's d orbitals hold 9.78 electrons, and dxy + dx²−y² − (dxz + dyz)/2 − dz² is 0.00, with z along the axis of Vzz; Cu2's d orbitals hold 9.79 electrons, and dxy + dx²−y² − (dxz + dyz)/2 − dz² is −0.01, with z along the axis of Vzz. These counts move charge from anions to cations, so they compare only between sites with like neighbours, and to about 0.03 electron. A positive imbalance makes Vzz more positive, but uneven p orbitals, which aren't counted, often outweigh it.", "At Sr1, Sr2 and Zn, a coarser mesh of k-points may change the gradient by up to a quarter, or by 0.04 × 10²¹ V/m² where it is small.", "Where the asymmetry is near 1, Vzz's sign and axis say little."]}, "run_times": {"this_property": ["r²SCAN single point with electric field gradients, 2 runs (9 atoms): 26 s (960 k-points) and 56 s (2,304 k-points) on 16 vCPUs (AMD EPYC).", "r²SCAN single point (9 atoms, 480 k-points): 19 s on 16 vCPUs (AMD EPYC).", "Together these used 27 vCPU-minutes."]}}